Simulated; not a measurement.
{"material": "amorphous HfSiO₄", "defect": "interstitial Ag", "method": "These results are calculated by density functional theory, in the hybrid HSE06 unless a key names another functional. The film is modelled by 6 periodic cells, with no surface, which were chosen from 8 for a low energy, a wide gap and few dangling bonds. First the learned potential PET-MAD-S 1.6 quenched them from the melt at about 70 K/ps, with springs to keep hot anions from pairing. r²SCAN then aged each by keeping whichever of over 100 local disturbances lowered it, and r²SCAN+rVV10 relaxed it to zero stress. Plain r²SCAN then relaxed its atoms once more. Each site is a random hollow of a cell. The film only relaxes about the defect, and isn't melted or annealed with it, so an impurity that was there during growth may be bonded otherwise. The search can move the defect by a bond or more, and to another place at each charge. Our plane-wave PAW DFT code relaxed each charge at fixed volume and spin, first in r²SCAN (500 eV) from distorted starts and from the neighbouring charges' structures, and then in HSE06 (450 eV) from the best of those, and at some sites also from the bond that two holes make in the cell with nothing added, at Γ. Spin–orbit coupling and zero-point motion are left out. Charged cells have Kumagai and Oba's correction, and vertical levels that of Gake et al., both in our own code, with the film's dielectric constants from perturbation theory in r²SCAN, at Γ in one to three of its cells. A carrier that is trapped away from the defect gets a point charge of its own, even in a neutral cell. Where such a neutral has one pair and no spin, the defect's point charge is shifted by the dipole of the ions' moves. With a distant carrier the correction is rough, and can be off by more than the error stated below.", "known_error": "In our tests, mostly on vacancies, H and main-group guests in oxides and nitrides, a site's thermodynamic level in HSE06 moved by 0.05 eV in VASP at the same structures (root mean square), by 0.2 in a cell four times as large, and by 0.2 with 60% more starts, which moved a mean of six sites by 0.1. Most hardly moved, and a few by 1 eV or more. Those starts moved HSE06's vertical levels by 0.4 eV, and formation energies in both HSE06 and r²SCAN by 0.2, apart from two sites in Si₃N₄. Where we compared them, HSE06's gaps of such cells lay from about 1.5 eV under measured ones (SiO₂ and AlN) to about 1 over (Nb₂O₅), so whether a level near an edge is in a real film's gap isn't settled.", "check_against_measurements": "In HSE06, eleven vertical levels in amorphous oxides were 0.9 eV from measured absorption, photoemission and detrapping energies (root mean square), which misses our bar of 0.6, though an absorption also has the attraction that these leave out. The error in a change was 1.2 eV, against 2.1 for predicting none. HSE06's thermodynamic levels in two silicate glasses failed against redox potentials in melts: under 80% of pairs were in order, and changes were worse than predicting none. A melt compensates each charge and these cells don't, and the errors follow the defect's charge, by about 1 eV for each unit.", "definitions": "A level is the Fermi level at which two relaxed charges are equal in energy, whatever barrier lies between them. A vertical level keeps the atoms of its first charge, and has no attraction between electron and hole. Each method's edges are its own highest filled and lowest empty levels of the same cell with nothing added. They can be tail states, and they and the film's own traps can lie on the miscoordinated atoms that a fast quench leaves. U is the level at which a charge gains an electron less that at which it loses one. It is given only at sites where every carrier is on or beside the defect, and the spin on the Ag changes in both steps with no bond between anions made or broken, so its mean needn't be the difference of the mean levels. A carrier counts as spread if under about half of it lies in a sphere of 15 atoms' volume. So small a cell can't hold a shallow, hydrogen-like state. A state with no unpaired electron is spin-restricted. Each method has its own state of each charge, which is the lowest that it found before any correction, except that one with a spread carrier has to be 0.7 eV lower to count, and one with a carrier trapped elsewhere 0.5 eV. Charges that weren't tried can be lower, as the film itself can trap further carriers. A bond is any contact within 0.45 Å of the covalent radii's sum that no third atom bridges at over 80°. But two cations, or two anions, that have two N or O neighbours in common count as bonded only if they share a filled orbital near the gap. Formation energies have the Fermi level at the method's own valence edge, and exchange atoms with fcc Ag. They leave out what the glass itself gained, where undoing the defect shows a gain. If the Ag held all the change, its formal valence would be the charge.", "charges_tried": ["+3", "+2", "+1", "0", "−1"], "sites": 6, "levels": [{"charges": "+3/+2", "above_valence_edge_in_hse06_ev": null, "below_conduction_edge_in_hse06_ev": null, "above_valence_edge_by_site_in_hse06_ev": [null, -0.25, 0.43, 0.63, 0.78, null], "above_valence_edge_where_all_carriers_are_on_or_beside_the_defect_in_hse06_ev": {"mean": -0.25, "sites": 1}, "above_valence_edge_in_r2scan_ev": null, "notes_on_hse06": ["At 2 of the 6 sites there is no value, as our model of point charges can't reliably place the carriers of charge +3.", "At 2 of the 6 sites a carrier lies mainly on the film's atoms beyond the defect's first neighbours at charge +3, in a trap that the film has anyway or that the defect made.", "At 1 of the 6 sites it lies below the valence edge, so charge +3 is at best metastable.", "At 1 of the 6 sites a carrier lies mainly on the film's atoms beyond the defect's first neighbours at charge +3 and +2, in a trap that the film has anyway or that the defect made."]}, {"charges": "+2/+1", "above_valence_edge_in_hse06_ev": {"mean": 0.59, "standard_deviation": 0.37, "sites": 6}, "below_conduction_edge_in_hse06_ev": {"mean": 5.35, "standard_deviation": 0.35, "sites": 6}, "above_valence_edge_by_site_in_hse06_ev": [0.58, 1.11, 0.57, 0.67, -0.04, 0.67], "above_valence_edge_where_all_carriers_are_on_or_beside_the_defect_in_hse06_ev": {"mean": 0.54, "standard_deviation": 0.58, "sites": 3}, "above_valence_edge_in_r2scan_ev": {"mean": -0.09, "standard_deviation": 0.43, "sites": 6}, "notes_on_hse06": ["At 3 of the 6 sites a carrier lies mainly on the film's atoms beyond the defect's first neighbours at charge +2, in a trap that the film has anyway or that the defect made.", "At 1 of the 6 sites it lies below the valence edge, so charge +2 is at best metastable."]}, {"charges": "+1/0", "above_valence_edge_in_hse06_ev": {"mean": 4.71, "standard_deviation": 0.35, "sites": 6}, "below_conduction_edge_in_hse06_ev": {"mean": 1.23, "standard_deviation": 0.36, "sites": 6}, "above_valence_edge_by_site_in_hse06_ev": [5.29, 4.63, 4.85, 4.28, 4.72, 4.47], "above_valence_edge_in_r2scan_ev": {"mean": 3.84, "standard_deviation": 0.32, "sites": 6}}, {"charges": "0/−1", "above_valence_edge_in_hse06_ev": {"mean": 4.25, "standard_deviation": 0.56, "sites": 6}, "below_conduction_edge_in_hse06_ev": {"mean": 1.69, "standard_deviation": 0.57, "sites": 6}, "above_valence_edge_by_site_in_hse06_ev": [5.13, 4.36, 4.45, 3.42, 3.96, 4.2], "above_valence_edge_where_all_carriers_are_on_or_beside_the_defect_in_hse06_ev": {"mean": 4.08, "standard_deviation": 0.41, "sites": 5}, "above_valence_edge_in_r2scan_ev": {"mean": 3.38, "standard_deviation": 0.56, "sites": 6}, "notes_on_hse06": ["At 1 of the 6 sites a carrier lies mainly on the film's atoms beyond the defect's first neighbours at charge −1, in a trap that the film has anyway or that the defect made."]}, {"charges": "+3/+1", "above_valence_edge_in_hse06_ev": null, "below_conduction_edge_in_hse06_ev": null, "above_valence_edge_by_site_in_hse06_ev": [null, 0.43, 0.5, 0.65, 0.37, null], "above_valence_edge_where_all_carriers_are_on_or_beside_the_defect_in_hse06_ev": {"mean": 0.43, "sites": 1}, "above_valence_edge_in_r2scan_ev": null, "notes_on_hse06": ["At 3 of the 6 sites a carrier lies mainly on the film's atoms beyond the defect's first neighbours at charge +3, in a trap that the film has anyway or that the defect made.", "At 2 of the 6 sites there is no value, as our model of point charges can't reliably place the carriers of charge +3."]}, {"charges": "+1/−1", "above_valence_edge_in_hse06_ev": {"mean": 4.48, "standard_deviation": 0.45, "sites": 6}, "below_conduction_edge_in_hse06_ev": {"mean": 1.46, "standard_deviation": 0.46, "sites": 6}, "above_valence_edge_by_site_in_hse06_ev": [5.21, 4.49, 4.65, 3.85, 4.34, 4.33], "above_valence_edge_where_all_carriers_are_on_or_beside_the_defect_in_hse06_ev": {"mean": 4.33, "standard_deviation": 0.3, "sites": 5}, "above_valence_edge_in_r2scan_ev": {"mean": 3.61, "standard_deviation": 0.43, "sites": 6}, "notes_on_hse06": ["At 1 of the 6 sites a carrier lies mainly on the film's atoms beyond the defect's first neighbours at charge −1, in a trap that the film has anyway or that the defect made."]}], "vertical_levels": [{"from_charge": "+3", "to_charge": "+2", "above_valence_edge_in_hse06_ev": {"mean": 1.02, "sites": 1}, "below_conduction_edge_in_hse06_ev": {"mean": 4.99, "sites": 1}, "above_valence_edge_by_site_in_hse06_ev": [null, 1.02, null, null, null, null], "notes_on_hse06": ["At 5 of the 6 sites there is no value, as a carrier lay away from the defect, the orbital nearest the gap wasn't the defect's, the changed state wasn't found on it, a calculation failed, or a relaxed state is in doubt. Any mean leaves such sites out."]}, {"from_charge": "+2", "to_charge": "+1", "above_valence_edge_in_hse06_ev": {"mean": 2.01, "standard_deviation": 0.56, "sites": 3}, "below_conduction_edge_in_hse06_ev": {"mean": 3.98, "standard_deviation": 0.51, "sites": 3}, "above_valence_edge_by_site_in_hse06_ev": [null, 2.55, 2.04, null, 1.43, null], "notes_on_hse06": ["At 3 of the 6 sites there is no value, as a carrier lay away from the defect, the orbital nearest the gap wasn't the defect's, the changed state wasn't found on it, or a calculation failed. Any mean leaves such sites out."]}, {"from_charge": "+1", "to_charge": "+2", "above_valence_edge_in_hse06_ev": {"mean": -0.47, "standard_deviation": 0.16, "sites": 2}, "below_conduction_edge_in_hse06_ev": {"mean": 6.49, "standard_deviation": 0.18, "sites": 2}, "above_valence_edge_by_site_in_hse06_ev": [null, -0.35, -0.58, null, null, null], "notes_on_hse06": ["At 4 of the 6 sites there is no value, as a carrier lay away from the defect, the orbital nearest the gap wasn't the defect's, the changed state wasn't found on it, or a calculation failed. Any mean leaves such sites out.", "At 2 of the 6 sites it lies within the valence band."]}, {"from_charge": "+1", "to_charge": "0", "above_valence_edge_in_hse06_ev": {"mean": 5.51, "sites": 1}, "below_conduction_edge_in_hse06_ev": {"mean": 0.42, "sites": 1}, "above_valence_edge_by_site_in_hse06_ev": [null, null, null, 5.51, null, null], "notes_on_hse06": ["At 5 of the 6 sites there is no value, as a carrier lay away from the defect, the orbital nearest the gap wasn't the defect's, the changed state wasn't found on it, or a calculation failed. Any mean leaves such sites out."]}, {"from_charge": "0", "to_charge": "+1", "above_valence_edge_in_hse06_ev": {"mean": 2.99, "standard_deviation": 0.78, "sites": 6}, "below_conduction_edge_in_hse06_ev": {"mean": 2.94, "standard_deviation": 0.78, "sites": 6}, "above_valence_edge_by_site_in_hse06_ev": [4.33, 3.0, 3.2, 2.98, 2.09, 2.36]}, {"from_charge": "0", "to_charge": "−1", "above_valence_edge_in_hse06_ev": {"mean": 5.59, "standard_deviation": 0.32, "sites": 5}, "below_conduction_edge_in_hse06_ev": {"mean": 0.36, "standard_deviation": 0.27, "sites": 5}, "above_valence_edge_by_site_in_hse06_ev": [null, 5.77, 5.87, 5.84, 5.21, 5.28], "notes_on_hse06": ["At 1 of the 6 sites there is no value, as a carrier lay away from the defect, the orbital nearest the gap wasn't the defect's, the changed state wasn't found on it, or a calculation failed. Any mean leaves such sites out."]}, {"from_charge": "−1", "to_charge": "0", "above_valence_edge_in_hse06_ev": {"mean": 2.58, "standard_deviation": 0.86, "sites": 5}, "below_conduction_edge_in_hse06_ev": {"mean": 3.37, "standard_deviation": 0.86, "sites": 5}, "above_valence_edge_by_site_in_hse06_ev": [null, 2.93, 3.04, 1.06, 2.74, 3.13], "notes_on_hse06": ["At 1 of the 6 sites there is no value, as a carrier lay away from the defect, the orbital nearest the gap wasn't the defect's, the changed state wasn't found on it, or a calculation failed. Any mean leaves such sites out."]}], "u_by_charge_in_hse06_ev": {"+2": {"mean": 1.36, "sites": 1}, "+1": {"mean": 4.19, "standard_deviation": 0.63, "sites": 3}, "0": {"mean": -0.51, "standard_deviation": 0.28, "sites": 5}}, "states_in_hse06": [{"charge": "+3", "sites_by_where_its_carriers_lie": {"some trapped elsewhere in the film": 5, "on or beside the defect": 1}, "sites_where_it_is_the_lowest_of_the_charges_tried_somewhere_in_the_gap": 3, "sites_where_the_lowest_charge_is_unknown_as_one_has_no_energy": 2, "sites_by_unpaired_electrons": {"0": 6}, "sites_with_a_new_bond_between_anions": {"O–O": 5}, "the_guests_spin_and_bonds_are_of": "the 1 of these sites with no carrier elsewhere", "bonds_of_the_added_Ag": {"O": {"mean_number": 4.0, "mean_length_angstrom": 2.07}}, "formation_energy_in_r2scan_ev": null}, {"charge": "+2", "sites_by_where_its_carriers_lie": {"some trapped elsewhere in the film": 3, "on or beside the defect": 3}, "sites_where_it_is_the_lowest_of_the_charges_tried_somewhere_in_the_gap": 3, "sites_where_the_lowest_charge_is_unknown_as_one_has_no_energy": 2, "sites_by_unpaired_electrons": {"1": 6}, "sites_by_element_with_most_spin": {"O": 3, "Ag": 3}, "the_guests_spin_and_bonds_are_of": "the 3 of these sites with no carrier elsewhere", "spin_on_the_added_Ag_where_the_state_has_unpaired_electrons": {"mean": 0.52, "standard_deviation": 0.02, "sites": 3}, "bonds_of_the_added_Ag": {"O": {"mean_number": 3.7, "mean_length_angstrom": 2.21}}, "formation_energy_in_r2scan_ev": {"mean": -1.41, "standard_deviation": 0.65, "sites": 6}}, {"charge": "+1", "sites_by_where_its_carriers_lie": {"on or beside the defect": 6}, "sites_where_it_is_the_lowest_of_the_charges_tried_somewhere_in_the_gap": 4, "sites_where_the_lowest_charge_is_unknown_as_one_has_no_energy": 2, "sites_by_unpaired_electrons": {"0": 6}, "bonds_of_the_added_Ag": {"O": {"mean_number": 3.0, "mean_length_angstrom": 2.35}, "Hf": {"mean_number": 0.2, "mean_length_angstrom": 2.81}}, "formation_energy_in_r2scan_ev": {"mean": -1.5, "standard_deviation": 0.51, "sites": 6}}, {"charge": "0", "sites_by_where_its_carriers_lie": {"on or beside the defect": 6}, "sites_where_it_is_the_lowest_of_the_charges_tried_somewhere_in_the_gap": 0, "sites_where_the_lowest_charge_is_unknown_as_one_has_no_energy": 2, "sites_by_unpaired_electrons": {"1": 6}, "sites_by_element_with_most_spin": {"Ag": 6}, "spin_on_the_added_Ag_where_the_state_has_unpaired_electrons": {"mean": 0.49, "standard_deviation": 0.09, "sites": 6}, "bonds_of_the_added_Ag": {"O": {"mean_number": 1.3, "mean_length_angstrom": 2.43}, "Hf": {"mean_number": 1.0, "mean_length_angstrom": 3.15}}, "formation_energy_in_r2scan_ev": {"mean": 2.35, "standard_deviation": 0.42, "sites": 6}}, {"charge": "−1", "sites_by_where_its_carriers_lie": {"on or beside the defect": 5, "some trapped elsewhere in the film": 1}, "sites_where_it_is_the_lowest_of_the_charges_tried_somewhere_in_the_gap": 4, "sites_where_the_lowest_charge_is_unknown_as_one_has_no_energy": 2, "sites_by_unpaired_electrons": {"0": 6}, "the_guests_spin_and_bonds_are_of": "the 5 of these sites with no carrier elsewhere", "bonds_of_the_added_Ag": {"Hf": {"mean_number": 2.0, "mean_length_angstrom": 3.02}, "O": {"mean_number": 0.4, "mean_length_angstrom": 2.39}, "Si": {"mean_number": 0.2, "mean_length_angstrom": 2.38}}, "formation_energy_in_r2scan_ev": {"mean": 5.72, "standard_deviation": 0.67, "sites": 6}}], "film": {"cells": 6, "atoms_in_a_cell": {"Hf": 18, "O": 72, "Si": 18}, "atoms_of_all_its_cells_by_number_of_bonds_in_r2scan": {"Hf": {"5": 20, "6": 59, "7": 25, "8": 4}, "O": {"2": 219, "3": 196, "4": 17}, "Si": {"4": 107, "5": 1}}, "density_in_r2scan_rvv10_g_per_cm3": 5.42, "static_dielectric_constant_in_r2scan": 9.19, "electronic_dielectric_constant_in_r2scan": 3.09, "gap_in_hse06_ev": 5.94, "gap_in_r2scan_ev": 4.77, "cells_found_to_trap_one_hole_stably_with_nothing_added_in_hse06": "6 of 6", "level_of_that_hole_above_valence_edge_in_hse06_ev": {"mean": 0.82, "standard_deviation": 0.19, "sites": 6}, "cells_found_to_trap_one_electron_stably_with_nothing_added_in_hse06": "6 of 6", "level_of_that_electron_above_valence_edge_in_hse06_ev": {"mean": 5.36, "standard_deviation": 0.13, "sites": 6}}, "run_times": ["a batch of r²SCAN relaxations in our DFT code, 167 runs (108 to 109 atoms): 13 to 770 s each on 16 vCPUs (AMD EPYC, Intel Xeon).", "a batch of HSE06 relaxations in our DFT code, 48 runs (108 to 109 atoms): 52 to 1,028 s each on 16 vCPUs (AMD EPYC, Intel Xeon).", "a batch of HSE06 single points in our DFT code, 6 runs (109 atoms): 32 to 2,385 s each on 16 vCPUs (AMD EPYC).", "a further r²SCAN relaxation in our DFT code, 4 runs (109 atoms): 146 to 182 s each on 4 vCPUs (Intel Xeon).", "a further HSE06 relaxation in our DFT code, 10 runs (109 atoms): 62 to 730 s each on 16 vCPUs (Intel Xeon).", "a further HSE06 single point in our DFT code (109 atoms): 129 s on 16 vCPUs (Intel Xeon).", "a further r²SCAN relaxation in our DFT code, 9 runs (109 atoms): 28 to 153 s each on 16 vCPUs (Intel Xeon).", "a further HSE06 relaxation in our DFT code, 2 runs (109 atoms): 121 to 166 s each on 8 vCPUs (Intel Xeon).", "a further r²SCAN relaxation in our DFT code, 2 runs (109 atoms): 37 to 78 s each on 8 vCPUs (Intel Xeon)."]}